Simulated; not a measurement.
{"title": "Cl• breaking the Si–Si dimer bond of (*Si)₂(*SiCl)SiCl, on Si(100)-(2×1), with one Cl on each dimer atom", "sort": "a radical's attack on a dimer bond", "process": "chemical etching, by neutral molecules or atoms in a vacuum, with no ions, light or solvent", "equation": "(*Si)₂(*SiCl)SiCl + Cl(g) → (*Si)₂SiCl₂ + *SiCl•", "notation": "A star marks an atom that is bound to the rest of the solid, a dot a dangling bond, and (g) one molecule or atom in the gas.", "surface": "Si(100)-(2×1), with one Cl on each dimer atom.", "molecules": ["Cl, chlorine atom"], "series": [{"series": "A radical breaks one of a surface atom's bonds (the surface: Si(100)-(2×1), with one Cl on each dimer atom; the site: 1; the bond: to *SiCl (a dimer bond); the atom's end groups: Cl; the atom's bonds to the solid: 3; the atom that the radical attacks: the reacting one)", "what_changes": "the etchant", "here": "Cl"}, {"series": "A radical breaks one of a surface atom's bonds (the etchant: Cl; the surface: Si(100)-(2×1), with one Cl on each dimer atom; the site: 1; the atom's end groups: Cl; the atom's bonds to the solid: 3; the atom that the radical attacks: the reacting one; the kind of bond: one to the solid)", "what_changes": "the bond", "here": "to *SiCl (a dimer bond)"}, {"series": "A radical breaks one of a surface atom's bonds (the etchant: Cl; the surface: Si(100)-(2×1), with one Cl on each dimer atom; the site: 1; the bond: to *SiCl (a dimer bond); the atom's end groups: Cl; the atom's bonds to the solid: 3; the atom that the radical attacks: the reacting one)", "what_changes": "the reacting element", "here": "Si"}, {"series": "A radical breaks one of a surface atom's bonds (the etchant: Cl; the surface: Si(100)-(2×1), with one Cl on each dimer atom; the site: 1; the atom's end groups: Cl; the atom's bonds to the solid: 3; the atom that the radical attacks: the reacting one; the kind of bond: one to the solid)", "what_changes": "the atom's replaced neighbours, and where an atom has unlike bonds the one that breaks", "here": "none, bond to *SiCl (a dimer bond)"}, {"series": "A radical breaks one of a surface atom's bonds (the etchant: Cl; the surface: Si(100)-(2×1), with one Cl on each dimer atom; the site: 1; the bond: to *SiCl (a dimer bond); the atom's end groups: Cl; the atom's bonds to the solid: 3; the atom that the radical attacks: the reacting one)", "what_changes": "the O atoms in its back bonds", "here": "0"}, {"series": "A radical breaks one of a surface atom's bonds (the etchant: Cl; the surface: Si(100)-(2×1), with one Cl on each dimer atom; the site: 1; the bond: to *SiCl (a dimer bond); the atom's end groups: Cl; the atom's bonds to the solid: 3; the atom that the radical attacks: the reacting one)", "what_changes": "the dopant", "here": "none"}, {"series": "A radical breaks one of a surface atom's bonds (the etchant: Cl; the surface: Si(100)-(2×1), with one Cl on each dimer atom; the site: 1; the bond: to *SiCl (a dimer bond); the atom's end groups: Cl; the atom's bonds to the solid: 3; the atom that the radical attacks: the reacting one)", "what_changes": "the strain, in %", "here": "0"}, {"series": "A radical breaks one of a surface atom's bonds (the etchant: Cl; the atom's end groups: Cl; the atom's bonds to the solid: 3; the atom that the radical attacks: the reacting one; the kind of bond: one to the solid)", "what_changes": "the surface and its site, and where an atom has unlike bonds the one that breaks", "here": "Si(100)-(2×1), with one Cl on each dimer atom; site 1; (*Si)₂(*SiCl)SiCl; bond to *SiCl (a dimer bond)"}, {"series": "A radical breaks one of a surface atom's bonds (the etchant: Cl; the surface: Si(100)-(2×1), with one Cl on each dimer atom; the site: 1; the atom's end groups at first: Cl; the atom that the radical attacks: the reacting one; the kind of bond: one to the solid; the earlier steps' gas: Cl₂)", "what_changes": "the number of earlier steps on that atom, and where an atom has unlike bonds the one that breaks", "here": "0, (*Si)₂(*SiCl)SiCl, bond to *SiCl (a dimer bond)"}, {"series": "A radical breaks one of a surface atom's bonds (the etchant: X; the surface: Si(100)-(2×1), with one X on each dimer atom; the site: 1; the bond: to *SiX (a dimer bond); the atom's end groups: X; the atom's bonds to the solid: 3; the atom that the radical attacks: the reacting one)", "what_changes": "the halogen X", "here": "Cl"}], "method": {"slab": "The slab was cut from the bulk crystal, with 7 atomic layers and an H-capped back. The lowest 2 layers and their H are held. For this record DFT relaxed all but the 32 held atoms of the slab's 80 (Si₅₆H₁₆Cl₈), in a periodic cell of 10.87 by 10.87 Å at 90° (1.18 nm²) that is 27.5 Å high.", "dft": "Plane-wave PAW DFT, with a cutoff of 510 eV (around which the plane waves fade out), a 2×2 mesh of k-points shifted from Γ by 0.5 and 0.5 of a step, Gaussian smearing of 0.01 eV and a dipole correction. Each gas is one molecule in a box, at the same cutoff. Structures were converged on r²SCAN+rVV10's own forces, to 0.03 eV/Å unless a doubt says otherwise, by our optimiser, in which a learned potential only chooses the next point. Each energy is then a single point with a search for lower electronic states, magnetic ones included. The values in HSE06-D3(BJ), rev-vdW-DF2 and RPBE are such single points on r²SCAN+rVV10's structures, and not those methods' own minima or saddles. RPBE has no dispersion term, so can put a state that dispersion binds, as it does a large adsorbed molecule, far too high.", "search": "Paths were searched with the potential PET-MAD (PET-MAD-S 1.6, learned from r²SCAN without spin), with D3(BJ) added. From 1 choice of reacting atoms it relaxed 96 poses with the bonds half made, tried to climb from 2 of them to saddles, and drove the bonds from 10 other starts, and found 10 paths, repeats included. 2 of the lowest paths were then tried in DFT. The record gives one that runs downhill from the gas if there is one, and otherwise the lowest, preferring those without side reactions. A lower path, or another reaction altogether, may exist. Any barrier between the gas and the path's start wasn't searched for in DFT. Beside those counts, a second search from 21 new starts, with another learned potential, offered DFT no further path. Paths that begin after some other reaction were refused. The lowest product was also sought by a second search, from new starts.", "clusters": "A value “on a cluster” is the slab's in HSE06-D3(BJ), plus the named method's less HSE06-D3(BJ)'s on H12Cl3Si9, which is cut from each structure around the reacting atoms, with H on its 12 cut bonds. A gas is its own cluster. Those runs are the DFT code's, all-electron and scalar-relativistic, with the functionals in x2c-TZVPPall with added diffuse functions, and with no counterpoise correction. CCSD(T) is on restricted Hartree–Fock orbitals, with a frozen core and frozen natural orbitals, in x2c-TZVPPall, and MP2 adds the step to x2c-QZVPPall with diffuse functions, without extrapolating. Whatever the cluster leaves out, such as most of a molecule's binding by dispersion, stays the hybrid's. As a test of the cut, the change from r²SCAN+rVV10 to HSE06-D3(BJ) in the reaction energy differs by 0.06 eV between cluster and slab, or 4% of that value.", "zero_point_terms": "They are harmonic, from the vibrations of 9 atoms at and around the reacting bonds, with all the others held.", "warnings": "The optimiser's points go through the program's interface for dynamics, which can warn of a trajectory's energy whenever the search jumps to an unrelated structure. A real change of electronic state at a given structure shows against its single point, and is then listed as a doubt."}, "known_errors": ["For five abstractions of H from silanes and germane by H or Br atoms in the gas, whose measured activation energies are 0.03 to 0.22 eV, r²SCAN+rVV10 and HSE06-D3(BJ) gave no barrier, and CCSD(T) on r²SCAN+rVV10's paths was 67% too low, so all missed our mark. The highest step of one atom's removal didn't predict the measured activation energies of eight whole etches of Si and SiO₂, and missed our mark. Three of those, all by halogens or their atoms, had a stage for which no path to a stable product was found, and the other five were off by 0.8 eV on average (about 80%).", "In a random 44 steps with a whole barrier, a harder search from another seed moved that by a mean 0.04 eV (3%), and lowered no highest saddle by over 0.05 eV, but in two it found only a barrier 0.3 or 0.5 eV (5 or 48%) higher. Of eight with a partial or stray path, it lowered one by 1.05 eV (75% of those barriers' mean). Of 11 with no barrier, it gave a saddle in one. ", "Energies are electronic ones, extrapolated to no smearing, with no zero-point, thermal or entropy terms and no spin–orbit coupling. They hold for this slab and coverage, and the slab's size wasn't varied for this case."], "doubts": ["Semilocal DFT spreads an unpaired electron too widely, which usually lowers a radical's barriers, and can remove them.", "Spin–orbit coupling is left out. It lowers a free halogen atom more than a bound one, so energies from the gas are too low, slightly for Cl and most for I."], "reacting_bonds": {"mechanism_searched": "The radical binds to the reacting Si atom, and the bond parts. An attack on the bond's other atom is another step.", "site_and_mechanism": "directly", "bonds_to_form": ["Si49–Cl81"], "bonds_to_break": ["Si49–Si52"]}, "outcome": "No barrier was found along this path. DFT followed it downhill to the reacted state. It starts 0.30 eV below the reactants apart, with the gas's nearest atom 2.8 Å from one of the surface's. That took a rough scan of the bonds' lengths out of a shallow minimum, which rose by no more than 0.04 eV.", "values": [{"quantity": "barrier from the path's start to its end", "definition": "No saddle was found, in r²SCAN+rVV10. The other methods didn't test that.", "eV": {"r²SCAN+rVV10": 0.0}}, {"quantity": "adsorption energy", "definition": "The energy of the path's start less that of the reactants apart. It's negative where the gas binds, before it reacts. Only places near the reacting sites were searched.", "eV": {"r²SCAN+rVV10": -0.3, "CCSD(T) on a cluster": -0.07, "HSE06-D3(BJ)": -0.23, "rev-vdW-DF2": -0.41, "RPBE": -0.12, "ωB97M-V on a cluster": -0.14}, "agreement": "The slab's 3 methods with dispersion agree on the sign, and span 0.18 eV, or 60% of r²SCAN+rVV10's value. RPBE, without dispersion, has the same sign as r²SCAN+rVV10.", "zero_point_term_to_add_eV": {"r²SCAN+rVV10": 0.01}}, {"quantity": "reaction energy", "definition": "The energy of the path's end less that of the reactants apart. It's negative where the step releases energy. The product is the minimum in which this path ends, and may not be the lowest.", "eV": {"r²SCAN+rVV10": -1.6, "CCSD(T) on a cluster": -1.4, "HSE06-D3(BJ)": -1.6, "rev-vdW-DF2": -1.57, "RPBE": -0.74, "ωB97M-V on a cluster": -1.57}, "agreement": "The slab's 3 methods with dispersion agree on the sign, and span 0.03 eV, or 2% of r²SCAN+rVV10's value. RPBE, without dispersion, has the same sign as r²SCAN+rVV10.", "zero_point_term_to_add_eV": {"r²SCAN+rVV10": 0.03}}], "notes": ["A separate search over sites and conformers found no product of this equation alone that lies more than 0.05 eV below this path's."], "states": {"about": "All of these are r²SCAN+rVV10's, unless a key names another method. An atom's number is its place in the cell, and a bonded neighbour is any atom within about 1.3 times the sum of the covalent radii, which at a saddle can be a mere contact. Energies count from the surface before the step, with any arriving gas far away. Bader's charges are left out where their basins were doubtful, and on a slab with covalent bonds between like atoms, where their signs can mislead. Löwdin's are on another scale, and are too positive by the electrons that their orbitals miss, as their mean shows. Atoms' moments are Hirshfeld's. A slab's gap and edges are those of the whole thin slab at its k-points, surface states and underside included, so they aren't the material's own. Those points omit Γ, so they can overstate even the slab's gap, and serve only to compare states. The dipole is the whole cell's, and is positive where its positive end is on top.", "in_order": [{"state": "the surface before the step", "is": "a minimum", "lengths_Å": {"Si49–Si52": 2.42}, "bonded_neighbours_Å": {"Si49": "Cl73 2.06, Si48 2.36, Si41 2.36, Si52 2.42", "Si52": "Cl76 2.06, Si43 2.36, Si44 2.36, Si49 2.42"}, "loewdin_charges_e": {"Si49": 0.37, "Si52": 0.37, "mean of all atoms": 0.04}, "gap_eV": {"r²SCAN+rVV10": 1.5, "HSE06-D3(BJ)": 1.95}, "band_edges_from_the_vacuum_eV": {"r²SCAN+rVV10": {"highest_filled": -6.22, "lowest_empty": -4.71}, "HSE06-D3(BJ)": {"highest_filled": -6.55, "lowest_empty": -4.6}}, "dipole_e_Å": -0.66}, {"state": "the arriving gas", "is": "an atom of Cl", "bonded_neighbours_Å": {"Cl81": "none"}, "loewdin_charges_e": {"Cl81": 0.01, "mean of all atoms": 0.01}, "moments_muB": {"molecule": 1.0, "Cl81": 1.0}}, {"state": "the path's start", "is": "a minimum", "energy_eV": -0.3, "lengths_Å": {"Si49–Cl81": 4.29, "Si49–Si52": 2.42}, "bonded_neighbours_Å": {"Si49": "Cl73 2.07, Si48 2.35, Si41 2.36, Si52 2.42", "Si52": "Cl76 2.05, Si44 2.35, Si43 2.36, Si49 2.42", "Cl81": "none"}, "loewdin_charges_e": {"Si49": 0.35, "Si52": 0.38, "Cl81": -0.18, "mean of all atoms": 0.04}, "moments_muB": {"cell": 1.0, "Cl81": 0.77, "Cl73": 0.14}, "gap_eV": {"r²SCAN+rVV10": 0.3, "HSE06-D3(BJ)": 0.88}, "dipole_e_Å": -0.95}, {"state": "the path's end", "is": "a minimum", "energy_eV": -1.6, "lengths_Å": {"Si49–Cl81": 2.07, "Si49–Si52": 3.41}, "bonded_neighbours_Å": {"Si49": "Cl73 2.06, Cl81 2.07, Si48 2.35, Si41 2.35", "Si52": "Cl76 2.04, Si44 2.31, Si43 2.31", "Cl81": "Si49 2.07"}, "loewdin_charges_e": {"Si49": 0.63, "Si52": 0.35, "Cl81": -0.16, "mean of all atoms": 0.04}, "moments_muB": {"cell": 1.0, "Si52": 0.45}, "gap_eV": {"r²SCAN+rVV10": 0.98, "HSE06-D3(BJ)": 1.35}, "dipole_e_Å": -0.62}]}, "structures": {"about": "Positions in Å of the reacting groups and the atoms that hold them, with the vacuum along +z. The minima and saddles are r²SCAN+rVV10's. The slab is periodic in its plane, so two bonded atoms may be printed a cell apart.", "the path's start": "Si41 4.15 6.73 13.72; Si43 4.01 1.42 13.73; Si44 6.73 4.15 13.72; Si48 1.42 4.01 13.72; Si49 3.23 4.92 14.92; Si52 4.95 3.21 14.94; Cl73 2.74 5.51 16.85; Cl76 5.47 2.72 16.86; Cl81 2.75 3.74 19.02", "the path's end": "Si41 4.16 6.73 13.73; Si43 4.00 1.37 13.69; Si44 6.79 4.15 13.69; Si48 1.42 3.99 13.73; Si49 2.80 5.35 15.06; Si52 5.21 2.95 14.87; Cl73 1.49 6.69 15.92; Cl76 5.90 2.27 16.67; Cl81 3.56 4.55 16.81"}, "run_times": ["search for the step's paths with the learned potential PET-MAD and D3(BJ) (81 atoms): 564 s on 16 vCPUs (AMD EPYC).", "starts for a second search with the learned potential PET-MAD and D3(BJ) (81 atoms): 240 s on 8 vCPUs (Intel Xeon).", "searches for saddles and their ends with a learned potential, and not DFT (81 atoms): 128 s on one shared H100.", "r²SCAN+rVV10 relaxation, with the learned potential PET-MAD choosing the steps, 9 runs (80 to 81 atoms): 25 to 441 s each on 16 vCPUs (AMD EPYC).", "r²SCAN+rVV10 single point, with a search for lower electronic states, 11 runs (80 to 81 atoms): 42 to 177 s each on 16 vCPUs (AMD EPYC).", "r²SCAN+rVV10 relaxation of a molecule in the DFT code, with the learned potential PET-MAD choosing the steps (1 atoms): 75 s on 8 vCPUs (AMD EPYC).", "r²SCAN+rVV10 single point of a molecule in the DFT code, with a search for lower electronic states (1 atoms): 127 s on 8 vCPUs (AMD EPYC).", "r²SCAN+rVV10 search for saddles and their ends in the DFT code, with the learned potential PET-MAD choosing the steps (81 atoms): 3,697 s on 16 vCPUs (AMD EPYC).", "search for the lowest product with the learned potential PET-MAD and D3(BJ) (81 atoms): 103 s on 16 vCPUs (Intel Xeon).", "first guesses at the step's saddles with the learned potential PET-MAD and D3(BJ) (81 atoms): 194 s on 16 vCPUs (Intel Xeon).", "relaxations with a learned potential, and not DFT (81 atoms): 19 s on one shared H100.", "checks of the proposed structures with the learned potential PET-MAD and D3(BJ) (81 atoms): 16 s on 8 vCPUs (AMD EPYC).", "rev-vdW-DF2 single point of a molecule in the DFT code, with a search for lower electronic states (1 atoms): 102 s on 8 vCPUs (AMD EPYC).", "RPBE single point of a molecule in the DFT code, with a search for lower electronic states (1 atoms): 35 s on 8 vCPUs (AMD EPYC).", "HSE06-D3(BJ) single point of a molecule in the DFT code, with a search for lower electronic states (1 atoms): 33 s on 8 vCPUs (AMD EPYC).", "rev-vdW-DF2 single point, with a search for lower electronic states (80 atoms): 40 s on 16 vCPUs (AMD EPYC).", "RPBE single point, with a search for lower electronic states (80 atoms): 25 s on 16 vCPUs (AMD EPYC).", "HSE06-D3(BJ) single point, with a search for lower electronic states (80 atoms): 20 s on one H100.", "rev-vdW-DF2 single points on 2 structures in the DFT code, with a search for lower electronic states (81 atoms): 99 s on 16 vCPUs (AMD EPYC).", "RPBE single points on 2 structures in the DFT code, with a search for lower electronic states (81 atoms): 87 s on 16 vCPUs (AMD EPYC).", "HSE06-D3(BJ) single points on 2 structures in the DFT code, with a search for lower electronic states (81 atoms): 34 s on one H200.", "r²SCAN+rVV10 force constants by finite differences in the DFT code, 3 runs (80 to 81 atoms): 318 to 632 s each on 16 vCPUs (AMD EPYC).", "r²SCAN+rVV10 force constants by finite differences in the DFT code (1 atoms): 80 s on 8 vCPUs (AMD EPYC).", "single points of a molecule or a capped cluster in HSE06-D3(BJ), ωB97M-V, r²SCAN+rVV10, in a triple-zeta basis, in the DFT code, 4 runs (1 to 24 atoms): 4 to 144 s each on 8 vCPUs (AMD EPYC).", "CCSD(T) of a molecule or a capped cluster in a triple-zeta basis, with MP2 in a quadruple-zeta one, in the DFT code, 3 runs (23 to 24 atoms): 104 to 715 s each on 32 vCPUs (AMD EPYC).", "CCSD(T) of a molecule or a capped cluster in a triple-zeta basis, with MP2 in a quadruple-zeta one, in the DFT code (1 atoms): 3 s on 8 vCPUs (AMD EPYC)."]}